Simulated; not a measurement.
{"material": "amorphous MgZnO₂ on Si", "family": "amorphous insulators on silicon, germanium and other cubic channels", "design": {"channel": "Si", "host": "Zn", "guest": "Mg", "share": 0.5, "nitrogen": 0}, "what": "one periodic stack of amorphous MgZnO₂ and Si(001), with two interfaces", "formula": "Mg38Zn38O92Si88", "method": "A stack is periodic, with two abrupt interfaces on Si(001), and has no native oxide, interlayer, hydrogen or fixed charge. The insulator has just enough extra anions to take the electrons of the faces' cut bonds. The insulator was melted and quenched between the faces by the learned potential PET-MAD, with every mass set to 25 u, under restraints that keep the channel whole, its back bonds free of anions, the anions apart and the film unpolarised. Then r²SCAN relaxed it for up to about eight steps at one k-point, with the channel's inner planes held, and lined up the two sides by the potentials at their atoms. The insulator's edges are medians over 6 cells of the glass alone, which PET-MAD quenched and r²SCAN relaxed. They are from PBE0 with 1/ε∞ of exact exchange, in one snapshot of PET-MAD's zero-point and 300 K vibrations. The channel's edges are HSE06's at r²SCAN's lattice, with the valence edge raised as spin–orbit coupling raises r²SCAN's. The code is our DFT code, but for the channel's lattice and spin–orbit shift and the glass's ε∞, which are VASP's.", "check_against_measurements": {"summary": "This method failed its check, against internal photoemission from one group on 12 channels and photoemission from seven groups on silicon. Between channels, a change in the insulator's conduction edge over the channel's valence edge was 0.68 eV off (root mean square), where 0.5 was allowed and predicting no change gives 0.70. A change of insulator was 0.69 eV off for electrons, against 0.64, and 0.87 for holes, against 0.92. Without silica, both were about twice as far off as predicting no change. Against internal photoemission, the conduction edges of insulators other than silica lay 0.5 eV too low on silicon, on average, and 0.5 eV too high on germanium. Barriers for holes were 0.7 eV too high on average, and Al₂O₃'s and HfO₂'s on silicon 0.9 to 2.3 eV too high. Nine of the alloy channels weren't compared, SiGe among them. The channel's gap, which the barrier for electrons subtracts, is unchecked, as are the density, the permittivity and the bonds.", "properties": {}}, "caveats": ["The potential feels no long-range field, and it sets where the ions near the interface end up, and so the interface's dipole. Melting eight pairs again in r²SCAN moved their mean barriers by up to 0.7 eV, and the standard errors leave that out.", "A stack has a gap if r²SCAN gives it over 0.3 eV at its one k-point. The others are averaged in, and the mean is unsound if they are the majority.", "By our own rule, a cell is partly crystallised if its cations' strongest Bragg peak is over half a perfect crystal's. Glassy ones have 0.15 to 0.4 of it, and some lie between.", "The hybrid's gaps of these glasses can miss those of real films by about 2 eV either way. Silica's is 9.9 eV against a measured 8.9 (Afanas'ev and Stesmans, 2000)."], "against_photoemission": "This very pair wasn't compared. In the check's MgO on Si, the insulator's conduction edge over the channel's valence edge is 0.80 eV below one group's measured value, and the barrier for holes is 0.31 eV above what follows from that group's gap of the insulator. This design may miss by another amount.", "this_stack": {"electron_barrier_ev": -0.29, "hole_barrier_ev": 3.201, "r2scan_gap_at_one_k_point_ev": 0.559}, "mean_of_all_stacks": {"electron_barrier_ev": -0.183, "hole_barrier_ev": 3.095, "percent_with_a_gap": 50.0}, "partly_crystallised": false, "strongest_bragg_peak_of_the_cations": 0.209, "mean_atom_of_the_channel_faces": {"bonds_to_insulator_anions": 2.0, "bonds_to_insulator_cations": 0.0, "bonds_along_the_face": 0.0, "share_with_under_four_bonds": 0.0}, "largest_force_left_ev_angstrom": 0.308, "quench_ps": 14.4, "structure_from_learned_potential": {"lattice_angstrom": [[10.88, 0.0, 0.0], [0.0, 10.88, 0.0], [0.0, 0.0, 33.706]], "sites_fractional": [["Si", 0.9955, 0.969, 0.4048], ["Si", 0.2845, 0.2629, 0.4057], ["Si", 0.0423, 0.5302, 0.4036], ["Si", 0.2591, 0.7226, 0.3987], ["Si", 0.519, 0.0266, 0.4057], ["Si", 0.7367, 0.224, 0.4047], ["Si", 0.4866, 0.4731, 0.4019], ["Si", 0.7736, 0.7766, 0.4072], ["Si", 0.1356, 0.3732, 0.366], ["Si", 0.3828, 0.1271, 0.3619], ["Si", 0.1364, 0.8686, 0.3627], ["Si", 0.3861, 0.6112, 0.3584], ["Si", 0.6339, 0.3691, 0.3635], ["Si", 0.8846, 0.1186, 0.3662], ["Si", 0.6265, 0.877, 0.3663], ["Si", 0.8821, 0.6289, 0.3662], ["Si", 0.0033, 0.2507, 0.3253], ["Si", 0.2527, 0.0022, 0.323], ["Si", 0.002, 0.7508, 0.3228], ["Si", 0.2493, 0.495, 0.3214], ["Si", 0.5044, 0.253, 0.3218], ["Si", 0.752, 0.0012, 0.3242], ["Si", 0.5057, 0.7526, 0.3233], ["Si", 0.7547, 0.5036, 0.3246], ["Si", 0.125, 0.125, 0.2824], ["Si", 0.375, 0.375, 0.2824], ["Si", 0.125, 0.625, 0.2824], ["Si", 0.375, 0.875, 0.2824], ["Si", 0.625, 0.125, 0.2824], ["Si", 0.875, 0.375, 0.2824], ["Si", 0.625, 0.625, 0.2824], ["Si", 0.875, 0.875, 0.2824], ["Si", 0.0, 0.0, 0.2421], ["Si", 0.25, 0.25, 0.2421], ["Si", 0.0, 0.5, 0.2421], ["Si", 0.25, 0.75, 0.2421], ["Si", 0.5, 0.0, 0.2421], ["Si", 0.75, 0.25, 0.2421], ["Si", 0.5, 0.5, 0.2421], ["Si", 0.75, 0.75, 0.2421], ["Si", 0.125, 0.375, 0.2017], ["Si", 0.375, 0.125, 0.2017], ["Si", 0.125, 0.875, 0.2017], ["Si", 0.375, 0.625, 0.2017], ["Si", 0.625, 0.375, 0.2017], ["Si", 0.875, 0.125, 0.2017], ["Si", 0.625, 0.875, 0.2017], ["Si", 0.875, 0.625, 0.2017], ["Si", 0.0, 0.25, 0.1614], ["Si", 0.25, 0.0, 0.1614], ["Si", 0.0, 0.75, 0.1614], ["Si", 0.25, 0.5, 0.1614], ["Si", 0.5, 0.25, 0.1614], ["Si", 0.75, 0.0, 0.1614], ["Si", 0.5, 0.75, 0.1614], ["Si", 0.75, 0.5, 0.1614], ["Si", 0.125, 0.125, 0.121], ["Si", 0.375, 0.375, 0.121], ["Si", 0.125, 0.625, 0.121], ["Si", 0.375, 0.875, 0.121], ["Si", 0.625, 0.125, 0.121], ["Si", 0.875, 0.375, 0.121], ["Si", 0.625, 0.625, 0.121], ["Si", 0.875, 0.875, 0.121], ["Si", 0.993, 0.0066, 0.0799], ["Si", 0.2522, 0.25, 0.0814], ["Si", 0.9978, 0.5025, 0.0783], ["Si", 0.248, 0.7514, 0.0802], ["Si", 0.5009, 0.9997, 0.0793], ["Si", 0.7514, 0.2512, 0.0775], ["Si", 0.5051, 0.4949, 0.0824], ["Si", 0.7512, 0.7488, 0.0791], ["Si", 0.1313, 0.3765, 0.0408], ["Si", 0.3789, 0.1308, 0.0398], ["Si", 0.1191, 0.8808, 0.0412], ["Si", 0.3799, 0.6182, 0.0443], ["Si", 0.6277, 0.3823, 0.0375], ["Si", 0.8754, 0.131, 0.0337], ["Si", 0.6261, 0.8745, 0.0382], ["Si", 0.8747, 0.6276, 0.0348], ["Si", 0.0316, 0.2441, 0.996], ["Si", 0.2269, 0.0264, 0.0031], ["Si", 0.983, 0.7783, 0.9965], ["Si", 0.2794, 0.4807, 0.0016], ["Si", 0.4868, 0.2731, 0.998], ["Si", 0.7666, 0.9782, 0.995], ["Si", 0.5089, 0.7263, 0.0025], ["Si", 0.7218, 0.5294, 0.9933], ["Mg", 0.7319, 0.257, 0.5051], ["O", 0.2792, 0.3362, 0.8946], ["Mg", 0.4392, 0.0634, 0.691], ["O", 0.3653, 0.783, 0.8186], ["Mg", 0.2165, 0.9944, 0.9105], ["O", 0.7322, 0.719, 0.6589], ["O", 0.3303, 0.3559, 0.5158], ["O", 0.7898, 0.0149, 0.8764], ["Mg", 0.5373, 0.0388, 0.6071], ["Zn", 0.5276, 0.8741, 0.5416], ["O", 0.2865, 0.6955, 0.7469], ["O", 0.099, 0.0915, 0.8826], ["O", 0.1096, 0.338, 0.8171], ["Zn", 0.715, 0.5225, 0.5524], ["O", 0.3381, 0.3759, 0.6019], ["O", 0.3771, 0.0501, 0.6356], ["O", 0.0721, 0.9794, 0.664], ["O", 0.5975, 0.0147, 0.6684], ["Zn", 0.9292, 0.7849, 0.5688], ["O", 0.567, 0.8056, 0.8986], ["Zn", 0.8746, 0.3219, 0.6741], ["Zn", 0.0591, 0.5032, 0.8391], ["Mg", 0.2642, 0.9988, 0.452], ["O", 0.0474, 0.7216, 0.6924], ["Zn", 0.6266, 0.3692, 0.8778], ["O", 0.3114, 0.1552, 0.8162], ["Zn", 0.5418, 0.0485, 0.7667], ["Mg", 0.3813, 0.517, 0.638], ["O", 0.8166, 0.1918, 0.5527], ["O", 0.9503, 0.6222, 0.8093], ["O", 0.7904, 0.2967, 0.8863], ["O", 0.922, 0.8899, 0.5217], ["Zn", 0.208, 0.7668, 0.8564], ["Zn", 0.1846, 0.2194, 0.8585], ["O", 0.268, 0.82, 0.9042], ["O", 0.2147, 0.8838, 0.5949], ["Zn", 0.01, 0.2592, 0.7735], ["O", 0.2159, 0.5889, 0.8483], ["O", 0.3884, 0.3682, 0.4197], ["Mg", 0.0796, 0.1371, 0.6966], ["Zn", 0.7449, 0.9957, 0.8204], ["Mg", 0.5275, 0.8013, 0.8423], ["O", 0.6734, 0.1342, 0.7477], ["Zn", 0.2302, 0.2242, 0.5021], ["Zn", 0.9765, 0.6922, 0.9038], ["Mg", 0.2625, 0.9871, 0.5482], ["O", 0.6017, 0.4181, 0.7641], ["O", 0.0006, 0.4364, 0.6589], ["O", 0.5509, 0.7878, 0.7308], ["Zn", 0.7073, 0.7806, 0.6048], ["O", 0.0948, 0.9276, 0.7616], ["Zn", 0.6923, 0.7498, 0.7646], ["Zn", 0.6424, 0.855, 0.6847], ["O", 0.5386, 0.5153, 0.8759], ["Mg", 0.4811, 0.4054, 0.4862], ["Mg", 0.6892, 0.5625, 0.6885], ["Zn", 0.0569, 0.9807, 0.5016], ["Zn", 0.5281, 0.0765, 0.4997], ["O", 0.6702, 0.9612, 0.5161], ["O", 0.4345, 0.0315, 0.5481], ["Zn", 0.7318, 0.2547, 0.605], ["O", 0.383, 0.0014, 0.7438], ["O", 0.1292, 0.1318, 0.9862], ["Mg", 0.5256, 0.7106, 0.456], ["O", 0.1484, 0.6329, 0.4148], ["Mg", 0.2338, 0.0585, 0.7734], ["O", 0.5428, 0.4814, 0.5404], ["Zn", 0.7286, 0.8801, 0.9086], ["O", 0.7084, 0.0124, 0.9521], ["O", 0.632, 0.1211, 0.416], ["Zn", 0.8552, 0.2489, 0.8364], ["O", 0.1869, 0.2182, 0.7436], ["O", 0.0299, 0.8234, 0.8555], ["Mg", 0.736, 0.0983, 0.6949], ["O", 0.7942, 0.6335, 0.7327], ["Zn", 0.8742, 0.7587, 0.6971], ["O", 0.4174, 0.7625, 0.9674], ["O", 0.4516, 0.9999, 0.4481], ["O", 0.5647, 0.9729, 0.8181], ["Mg", 0.2917, 0.7421, 0.4923], ["Mg", 0.6899, 0.1429, 0.9104], ["O", 0.3755, 0.3724, 0.986], ["O", 0.5566, 0.2495, 0.5042], ["Mg", 0.4159, 0.2209, 0.9142], ["O", 0.7512, 0.49, 0.9476], ["O", 0.0521, 0.7395, 0.9554], ["Zn", 0.2003, 0.7004, 0.5775], ["O", 0.2274, 0.5452, 0.9614], ["O", 0.2241, 0.9003, 0.4992], ["O", 0.8059, 0.4295, 0.5966], ["O", 0.9304, 0.1846, 0.7252], ["Mg", 0.0034, 0.801, 0.7979], ["O", 0.0717, 0.4121, 0.5765], ["O", 0.7774, 0.284, 0.4465], ["O", 0.8113, 0.4191, 0.515], ["O", 0.5551, 0.212, 0.8741], ["Zn", 0.2199, 0.4471, 0.5486], ["O", 0.01, 0.5112, 0.8961], ["Mg", 0.7315, 0.3027, 0.7515], ["Mg", 0.8393, 0.4426, 0.4615], ["Mg", 0.4336, 0.6171, 0.5512], ["Zn", 0.4073, 0.8324, 0.7653], ["Zn", 0.9517, 0.5271, 0.6098], ["Mg", 0.968, 0.0005, 0.8609], ["O", 0.2521, 0.1854, 0.4454], ["O", 0.5043, 0.5458, 0.6813], ["O", 0.9925, 0.4814, 0.4445], ["O", 0.6386, 0.675, 0.8152], ["O", 0.0121, 0.3228, 0.9551], ["O", 0.4701, 0.74, 0.5098], ["Mg", 0.3788, 0.8326, 0.6233], ["Zn", 0.5327, 0.3863, 0.7122], ["O", 0.3621, 0.6585, 0.6034], ["O", 0.3797, 0.4582, 0.8053], ["O", 0.2744, 0.9572, 0.9645], ["O", 0.7085, 0.7417, 0.4499], ["Mg", 0.7667, 0.8117, 0.5029], ["O", 0.558, 0.2211, 0.6011], ["Zn", 0.855, 0.5263, 0.7724], ["O", 0.5466, 0.8567, 0.5994], ["O", 0.2444, 0.4687, 0.6747], ["Mg", 0.9177, 0.3433, 0.5559], ["O", 0.7999, 0.7151, 0.8948], ["O", 0.5323, 0.5314, 0.4442], ["Zn", 0.9008, 0.9995, 0.6459], ["Zn", 0.9148, 0.0108, 0.7535], ["O", 0.346, 0.7594, 0.4363], ["O", 0.291, 0.8017, 0.6735], ["Zn", 0.266, 0.3104, 0.7008], ["Mg", 0.4735, 0.3167, 0.5577], ["O", 0.8237, 0.8504, 0.794], ["Mg", 0.2394, 0.7311, 0.9529], ["Mg", 0.8081, 0.708, 0.837], ["Mg", 0.2772, 0.3156, 0.7916], ["O", 0.5403, 0.2264, 0.9561], ["O", 0.4333, 0.2527, 0.6911], ["Zn", 0.5549, 0.5148, 0.8076], ["O", 0.8271, 0.1679, 0.6474], ["O", 0.8376, 0.9163, 0.6003], ["Zn", 0.1005, 0.5591, 0.6858], ["O", 0.2524, 0.6151, 0.5308], ["O", 0.8838, 0.8745, 0.4187], ["Mg", 0.1178, 0.8097, 0.6437], ["O", 0.858, 0.3591, 0.7889], ["O", 0.8331, 0.9365, 0.7032], ["Mg", 0.4518, 0.0896, 0.8472], ["O", 0.9093, 0.0991, 0.8093], ["O", 0.1828, 0.2131, 0.6548], ["O", 0.7634, 0.7005, 0.5533], ["Mg", 0.305, 0.62, 0.7986], ["O", 0.7237, 0.3808, 0.6963], ["Mg", 0.1776, 0.8159, 0.7211], ["Mg", 0.4255, 0.8893, 0.9254], ["Mg", 0.6366, 0.6345, 0.9141], ["Zn", 0.3553, 0.4734, 0.8653], ["Zn", 0.2036, 0.0452, 0.6308], ["Mg", 0.1458, 0.4247, 0.9257], ["Zn", 0.4036, 0.6797, 0.7025], ["Mg", 0.1559, 0.3675, 0.6274], ["O", 0.0752, 0.0069, 0.443], ["Zn", 0.8115, 0.0171, 0.5513], ["O", 0.1396, 0.1142, 0.5315], ["O", 0.3843, 0.05, 0.8985], ["O", 0.0359, 0.6887, 0.603], ["O", 0.8728, 0.8745, 0.9836], ["Mg", 0.4021, 0.2362, 0.6329], ["O", 0.6159, 0.6367, 0.9802], ["Zn", 0.8856, 0.4058, 0.9216]]}, "structure_after_r2scan": {"lattice_angstrom": [[10.88, 0.0, 0.0], [0.0, 10.88, 0.0], [0.0, 0.0, 33.706]], "sites_fractional": [["Si", 0.9849, 0.9652, 0.4041], ["Si", 0.2775, 0.2581, 0.4051], ["Si", 0.0347, 0.527, 0.4053], ["Si", 0.2478, 0.7207, 0.3981], ["Si", 0.5127, 0.0234, 0.4055], ["Si", 0.7281, 0.2205, 0.4046], ["Si", 0.4772, 0.4702, 0.4027], ["Si", 0.765, 0.773, 0.4069], ["Si", 0.1294, 0.3716, 0.367], ["Si", 0.3784, 0.1249, 0.3617], ["Si", 0.1289, 0.8677, 0.3625], ["Si", 0.3791, 0.6097, 0.3591], ["Si", 0.6277, 0.3687, 0.3645], ["Si", 0.8783, 0.1177, 0.3664], ["Si", 0.6209, 0.8746, 0.3661], ["Si", 0.8768, 0.6257, 0.3671], ["Si", 0.0001, 0.2487, 0.3252], ["Si", 0.2493, 0.9993, 0.3228], ["Si", 0.9978, 0.747, 0.3228], ["Si", 0.2453, 0.4913, 0.3216], ["Si", 0.5016, 0.2511, 0.3219], ["Si", 0.7487, 0.9991, 0.324], ["Si", 0.5017, 0.7491, 0.3232], ["Si", 0.7516, 0.5009, 0.3247], ["Si", 0.125, 0.125, 0.2824], ["Si", 0.375, 0.375, 0.2824], ["Si", 0.125, 0.625, 0.2824], ["Si", 0.375, 0.875, 0.2824], ["Si", 0.625, 0.125, 0.2824], ["Si", 0.875, 0.375, 0.2824], ["Si", 0.625, 0.625, 0.2824], ["Si", 0.875, 0.875, 0.2824], ["Si", 0.0, 0.0, 0.2421], ["Si", 0.25, 0.25, 0.2421], ["Si", 0.0, 0.5, 0.2421], ["Si", 0.25, 0.75, 0.2421], ["Si", 0.5, 0.0, 0.2421], ["Si", 0.75, 0.25, 0.2421], ["Si", 0.5, 0.5, 0.2421], ["Si", 0.75, 0.75, 0.2421], ["Si", 0.125, 0.375, 0.2017], ["Si", 0.375, 0.125, 0.2017], ["Si", 0.125, 0.875, 0.2017], ["Si", 0.375, 0.625, 0.2017], ["Si", 0.625, 0.375, 0.2017], ["Si", 0.875, 0.125, 0.2017], ["Si", 0.625, 0.875, 0.2017], ["Si", 0.875, 0.625, 0.2017], ["Si", 0.0, 0.25, 0.1614], ["Si", 0.25, 0.0, 0.1614], ["Si", 0.0, 0.75, 0.1614], ["Si", 0.25, 0.5, 0.1614], ["Si", 0.5, 0.25, 0.1614], ["Si", 0.75, 0.0, 0.1614], ["Si", 0.5, 0.75, 0.1614], ["Si", 0.75, 0.5, 0.1614], ["Si", 0.125, 0.125, 0.121], ["Si", 0.375, 0.375, 0.121], ["Si", 0.125, 0.625, 0.121], ["Si", 0.375, 0.875, 0.121], ["Si", 0.625, 0.125, 0.121], ["Si", 0.875, 0.375, 0.121], ["Si", 0.625, 0.625, 0.121], ["Si", 0.875, 0.875, 0.121], ["Si", 0.9908, 0.0086, 0.0805], ["Si", 0.2518, 0.2506, 0.0814], ["Si", 0.9969, 0.5037, 0.0788], ["Si", 0.2466, 0.7529, 0.081], ["Si", 0.4994, 0.0016, 0.0798], ["Si", 0.7504, 0.253, 0.078], ["Si", 0.5034, 0.4969, 0.0827], ["Si", 0.7501, 0.7499, 0.0794], ["Si", 0.1313, 0.3803, 0.0415], ["Si", 0.3782, 0.131, 0.0395], ["Si", 0.1174, 0.8824, 0.0428], ["Si", 0.379, 0.623, 0.0453], ["Si", 0.6267, 0.3845, 0.0383], ["Si", 0.8744, 0.1345, 0.0341], ["Si", 0.6252, 0.878, 0.0392], ["Si", 0.8738, 0.6291, 0.0351], ["Si", 0.0324, 0.2473, 0.9974], ["Si", 0.223, 0.027, 0.0044], ["Si", 0.9806, 0.7835, 0.9984], ["Si", 0.2798, 0.4861, 0.0029], ["Si", 0.4854, 0.2772, 0.9993], ["Si", 0.7643, 0.982, 0.9965], ["Si", 0.5088, 0.7315, 0.0039], ["Si", 0.7185, 0.5326, 0.9945], ["Mg", 0.7117, 0.2513, 0.5031], ["O", 0.2762, 0.343, 0.8973], ["Mg", 0.4449, 0.0869, 0.6973], ["O", 0.3622, 0.782, 0.8172], ["Mg", 0.2123, 0.9937, 0.9121], ["O", 0.6945, 0.714, 0.6612], ["O", 0.3073, 0.3453, 0.5152], ["O", 0.7868, 0.0168, 0.8789], ["Mg", 0.5082, 0.0315, 0.6088], ["Zn", 0.4984, 0.8707, 0.5423], ["O", 0.2572, 0.7, 0.7484], ["O", 0.0895, 0.0925, 0.8885], ["O", 0.0746, 0.3382, 0.8295], ["Zn", 0.692, 0.5095, 0.5517], ["O", 0.3169, 0.3652, 0.6036], ["O", 0.3581, 0.0582, 0.6418], ["O", 0.038, 0.9791, 0.6588], ["O", 0.5885, 0.0244, 0.6652], ["Zn", 0.9016, 0.7762, 0.5672], ["O", 0.5634, 0.808, 0.8983], ["Zn", 0.8125, 0.3693, 0.6552], ["Zn", 0.0462, 0.5147, 0.8434], ["Mg", 0.2529, 0.9882, 0.4503], ["O", 0.0191, 0.7242, 0.6905], ["Zn", 0.6303, 0.3716, 0.8764], ["O", 0.2895, 0.1606, 0.8195], ["Zn", 0.5442, 0.0187, 0.7656], ["Mg", 0.3635, 0.5071, 0.6368], ["O", 0.7955, 0.1791, 0.5508], ["O", 0.9395, 0.6274, 0.8107], ["O", 0.7939, 0.3049, 0.8858], ["O", 0.899, 0.8801, 0.5202], ["Zn", 0.2056, 0.7694, 0.8573], ["Zn", 0.176, 0.2202, 0.8652], ["O", 0.2695, 0.8215, 0.9044], ["O", 0.2008, 0.8745, 0.5945], ["Zn", 0.9805, 0.242, 0.7695], ["O", 0.2082, 0.592, 0.8488], ["O", 0.381, 0.3626, 0.4211], ["Mg", 0.9888, 0.1542, 0.6783], ["Zn", 0.7442, 0.0169, 0.8231], ["Mg", 0.5229, 0.8098, 0.8417], ["O", 0.6138, 0.1544, 0.7389], ["Zn", 0.2038, 0.215, 0.4995], ["Zn", 0.9718, 0.7016, 0.9071], ["Mg", 0.2372, 0.9875, 0.5495], ["O", 0.5921, 0.4478, 0.7609], ["O", 0.9776, 0.4386, 0.654], ["O", 0.5565, 0.8434, 0.7399], ["Zn", 0.6738, 0.7669, 0.6055], ["O", 0.0805, 0.9266, 0.7626], ["Zn", 0.6901, 0.7655, 0.7676], ["Zn", 0.6247, 0.8653, 0.6857], ["O", 0.5359, 0.5159, 0.8734], ["Mg", 0.4578, 0.395, 0.4845], ["Mg", 0.6485, 0.5677, 0.6982], ["Zn", 0.0376, 0.9696, 0.4999], ["Zn", 0.5065, 0.0697, 0.4991], ["O", 0.6439, 0.9493, 0.5162], ["O", 0.4115, 0.0313, 0.5492], ["Zn", 0.7132, 0.2208, 0.6022], ["O", 0.3608, 0.0063, 0.7441], ["O", 0.1302, 0.136, 0.9873], ["Mg", 0.5099, 0.7104, 0.4546], ["O", 0.1404, 0.6308, 0.4165], ["Mg", 0.2163, 0.0708, 0.7728], ["O", 0.5203, 0.4699, 0.5411], ["Zn", 0.723, 0.8837, 0.9108], ["O", 0.7036, 0.0164, 0.9538], ["O", 0.6244, 0.1179, 0.4176], ["Zn", 0.8952, 0.2783, 0.8393], ["O", 0.156, 0.2428, 0.7517], ["O", 0.0264, 0.8287, 0.8572], ["Mg", 0.7261, 0.1064, 0.6956], ["O", 0.7753, 0.6401, 0.7352], ["Zn", 0.8461, 0.7496, 0.6946], ["O", 0.42, 0.7703, 0.9683], ["O", 0.4421, 0.9941, 0.4476], ["O", 0.5653, 0.9843, 0.8209], ["Mg", 0.2743, 0.7392, 0.491], ["Mg", 0.6904, 0.1476, 0.9105], ["O", 0.3752, 0.3776, 0.9873], ["O", 0.537, 0.2423, 0.504], ["Mg", 0.415, 0.2268, 0.9155], ["O", 0.745, 0.4919, 0.9487], ["O", 0.0514, 0.7476, 0.9573], ["Zn", 0.1836, 0.7009, 0.5748], ["O", 0.2277, 0.5535, 0.9632], ["O", 0.2089, 0.8979, 0.4998], ["O", 0.7923, 0.4152, 0.597], ["O", 0.8914, 0.1551, 0.7266], ["Mg", 0.0004, 0.8036, 0.8001], ["O", 0.0525, 0.4057, 0.5736], ["O", 0.7692, 0.2796, 0.4469], ["O", 0.7947, 0.4112, 0.5154], ["O", 0.5522, 0.2172, 0.875], ["Zn", 0.1927, 0.4439, 0.5427], ["O", 0.0052, 0.5218, 0.9004], ["Mg", 0.7076, 0.3103, 0.7496], ["Mg", 0.8298, 0.4389, 0.4618], ["Mg", 0.414, 0.6085, 0.5497], ["Zn", 0.3834, 0.8346, 0.762], ["Zn", 0.94, 0.5262, 0.603], ["Mg", 0.9626, 0.0072, 0.8627], ["O", 0.2419, 0.1779, 0.4444], ["O", 0.4685, 0.5472, 0.6844], ["O", 0.9861, 0.4793, 0.447], ["O", 0.6375, 0.6841, 0.817], ["O", 0.0113, 0.3271, 0.9567], ["O", 0.4529, 0.7339, 0.5094], ["Mg", 0.3542, 0.8146, 0.6242], ["Zn", 0.4969, 0.3881, 0.7166], ["O", 0.3419, 0.6457, 0.602], ["O", 0.3652, 0.4576, 0.8052], ["O", 0.2631, 0.95, 0.9661], ["O", 0.6957, 0.736, 0.4492], ["Mg", 0.7411, 0.8009, 0.5028], ["O", 0.5394, 0.2139, 0.6011], ["Zn", 0.8443, 0.5313, 0.7734], ["O", 0.5168, 0.8502, 0.6003], ["O", 0.2193, 0.4796, 0.6761], ["Mg", 0.9004, 0.3275, 0.5548], ["O", 0.7962, 0.7198, 0.8971], ["O", 0.5166, 0.5291, 0.4458], ["Zn", 0.8612, 0.9758, 0.644], ["Zn", 0.906, 0.9917, 0.7525], ["O", 0.3319, 0.7638, 0.4361], ["O", 0.2549, 0.7885, 0.672], ["Zn", 0.2235, 0.3069, 0.7025], ["Mg", 0.4497, 0.3042, 0.5569], ["O", 0.8247, 0.8664, 0.7944], ["Mg", 0.2391, 0.7435, 0.9555], ["Mg", 0.8036, 0.7186, 0.8393], ["Mg", 0.2426, 0.3229, 0.7978], ["O", 0.5394, 0.2313, 0.9572], ["O", 0.3976, 0.2667, 0.6927], ["Zn", 0.5461, 0.5233, 0.8094], ["O", 0.8253, 0.1681, 0.6466], ["O", 0.8024, 0.9027, 0.5978], ["Zn", 0.0656, 0.5616, 0.6821], ["O", 0.233, 0.6107, 0.5287], ["O", 0.8738, 0.8716, 0.4193], ["Mg", 0.0918, 0.8102, 0.6407], ["O", 0.847, 0.361, 0.7842], ["O", 0.8079, 0.9288, 0.7004], ["Mg", 0.4428, 0.1, 0.8469], ["O", 0.9057, 0.1127, 0.8128], ["O", 0.1413, 0.2186, 0.6577], ["O", 0.7385, 0.6874, 0.5544], ["Mg", 0.2945, 0.6218, 0.7988], ["O", 0.694, 0.3873, 0.6942], ["Mg", 0.15, 0.8202, 0.7199], ["Mg", 0.4258, 0.8937, 0.9254], ["Mg", 0.6324, 0.6379, 0.9143], ["Zn", 0.3494, 0.4745, 0.8653], ["Zn", 0.1897, 0.0462, 0.6414], ["Mg", 0.1425, 0.4347, 0.9282], ["Zn", 0.3268, 0.6413, 0.6997], ["Mg", 0.1377, 0.3659, 0.6253], ["O", 0.0635, 0.0019, 0.4429], ["Zn", 0.7872, 0.0047, 0.5484], ["O", 0.111, 0.1103, 0.5307], ["O", 0.379, 0.056, 0.8998], ["O", 0.0163, 0.6872, 0.5999], ["O", 0.8708, 0.8791, 0.9848], ["Mg", 0.3908, 0.237, 0.6351], ["O", 0.6143, 0.6407, 0.9818], ["Zn", 0.8825, 0.4103, 0.9243]]}, "definitions": "The barrier for holes is the channel's valence edge less the insulator's, and that for electrons is the insulator's conduction edge less the channel's. By our own rule, the glass's valence edge passes over one filled level for every 20 anions, which in oxides usually puts it 0.2 to 0.7 eV under the highest, and with nitrogen can put it further. Its conduction edge passes over up to as many empty levels that are spread over fewer than ten atoms.", "run_times": ["r²SCAN and HSE06 on the channel's crystal in our DFT code (8 atoms): 26 s on 16 vCPUs (Intel Xeon).", "melt, quench and vibrations of the glass with PET-MAD, 6 runs (136 atoms): 1,378 to 4,436 s each on 4 vCPUs (AMD EPYC, Intel Xeon).", "r²SCAN relaxation of the glass in our DFT code, 6 runs (136 atoms): 295 to 636 s each on 16 vCPUs (AMD EPYC, Intel Xeon).", "levels of the glass in our DFT code, once with HSE06 and twice with dielectric-dependent PBE0, 6 runs (136 atoms): 418 to 1,185 s each on 16 vCPUs (AMD EPYC, Intel Xeon).", "melt and quench of the insulator on the channel with PET-MAD, 10 runs (256 atoms): 845 to 4,415 s each on 16 vCPUs (AMD EPYC, Intel Xeon).", "r²SCAN relaxation of the stack in our DFT code, 10 runs (256 atoms): 125 to 517 s each on 16 vCPUs (AMD EPYC, Intel Xeon)."]}